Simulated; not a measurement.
{"formula": "CsTlF3", "space_group": "Fm-3m", "property": "refractive index and optical absorption", "method": {"name": "r²SCAN by independent particles, moved to HSE06's gap, without excitons, local fields, phonons or spin–orbit coupling", "program": "dft", "known_error": "In our tests on 54 crystals with direct gaps over 1.2 eV, it missed the refractive index measured below the gap by 3% on average, while Abbe numbers were about a quarter too high, and absorption near the edge was often only half the measured."}, "notes": ["If p, d or f levels of Tl form a band edge, spin–orbit coupling mixes them, which can brighten a weak or forbidden transition, though not one that parity forbids.", "The onsets share the error of HSE06's gap. In our tests on 150 semiconductors to which it gave 1 to 4 eV, HSE06 missed the measured gap by 0.3 eV on average, and was up to about 1 eV too narrow in ionic ones.", "The remaining notes are on the crystal's structure and ground state.", "The gap of a halide in r²SCAN is typically 25 to 35% too narrow, by our tests."], "values": {"refractive_index_at_long_wavelengths": 1.69, "electronic_permittivity": 2.86, "refractive_index_at_589_nm": 1.74, "abbe_number": 16, "onset_of_direct_absorption_at_1_per_μm_eV": 3.9, "onset_above_band_gap_eV": 0.57, "onset_of_direct_absorption_at_10_per_μm_eV": 3.9, "direct_absorption_at_589_nm_per_μm": 0, "efficiency_of_an_ideal_solar_cell_0.5_μm_thick_by_direct_absorption_percent": 0.1}, "structure": {"cell": {"a": 9.574}, "sites": [["Cs", "8c", 0.25, 0.25, 0.25], ["Tl", "4a", 0, 0, 0], ["Tl", "4b", 0.5, 0.5, 0.5], ["F", "24e", 0.2269, 0, 0]], "relaxed_in": "r²SCAN", "starting_structure": "a calculated one from the Materials Project"}, "ground_state": {"method": "r²SCAN", "program": "dft", "energy_above_hull_meV_per_atom": 0, "magnetic_order": "none"}, "notes_on_the_results": {"notes": ["Every transition is moved up by 0.80 eV, which makes the least direct gap 3.90 eV, as in HSE06. The band gap in HSE06 is 3.33 eV, and without phonons nothing is absorbed between the two.", "The transition across r²SCAN's least direct gap, at W, is weak: its Kane energy 2|p|²/m is 0.59 eV, as a mean over polarisations. The first transition at that point whose mean Kane energy is 1 eV or more lies 2.68 eV higher. But absorption is strong just above that gap, so the transition across the least direct gap doesn't describe the edge.", "Up to 11 eV, the mean ε₂, smoothed, has peaks of 4.7 at 4.0 eV, 2.5 at 6.6 eV and 1.4 at 9.1 eV."]}, "run_times": {"this_property": ["HSE06 single point (10 atoms, 4×4×4 k-mesh): 11 s on 16 vCPUs (AMD EPYC).", "r²SCAN single point with independent-particle optics, 2 runs (10 atoms, 4×4×4 k-mesh): 7 s (1 k-point for the optics, 20 empty bands) and 61 s (42 empty bands) on 4 vCPUs (AMD EPYC).", "Together these used 7.5 vCPU-minutes."]}}